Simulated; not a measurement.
{"formula": "La3RuSb", "space_group": "Pnma", "property": "orbital make-up of the electronic states", "method": {"name": "r²SCAN+rVV10, with Löwdin's projections of the states", "program": "our DFT code", "known_error": "In our tests on 61 crystals, our DFT code and VASP agreed within 0.05 eV on a centre and 1 point on a share nine times in ten, but another choice of orbitals often changes a share by 10 to 60% of itself, and typically moves a centre by 0.1 eV, or by 0.3 for an early metal's d and 0.7 for a metal's p."}, "notes": ["Our DFT code projects the states on free atoms' orbitals, made orthogonal by Löwdin's method, and our own script averages over energy, so counts and shares are approximate.", "A shell's centre is the mean energy of the middle 80% of its filled states, over all its element's atoms, and its marks are the means around their 10% and 90% points. Its count includes its share of the bonds, so a formally empty shell has one too.", "Energies are from the Fermi level, and states are counted down to −12 eV, or −17 for La 5d, Sb 5s and Sb 5p. A shell may have gaps between its marks, so its centre is a mean and needn't be a level. Weight in a distant band can pull a mark far out, and the centre too.", "Densities of states are of both spins, and are converged to about 5%, except beside narrow peaks and in dips. Those at the Fermi level are averaged over about 0.1 eV, so beside a steep edge they take in its tail.", "The rest of the states lies in shells that aren't named, such as most elements' outer s, or in no orbital, as between the atoms. Most metals' empty p shells aren't projected on, so their neighbours' counts and shares take in part of that weight.", "The d shell of La is wide enough to take in part of the neighbours' states, so its weight in the filled states and at the Fermi level can be too high.", "The f shell of La is empty in the free atom, so its count is mixed in from other states, and its weight in the filled states and at the Fermi level depends much on the projection.", "These states are calculated without spin–orbit coupling, which would split Sb 5p."], "values": {"filled_shells": {"La 5d": {"electrons_per_atom": 2.1, "centre_eV": -2.07, "lower_mark_eV": -4.2, "upper_mark_eV": -0.3}, "La 4f": {"electrons_per_atom": 0.2, "centre_eV": -1.85, "lower_mark_eV": -2.9, "upper_mark_eV": -0.4}, "Ru 4d": {"electrons_per_atom": 7.3, "centre_eV": -2.21, "lower_mark_eV": -3.0, "upper_mark_eV": -1.5}, "Sb 5s": {"electrons_per_atom": 1.5, "centre_eV": -9.3, "lower_mark_eV": -9.5, "upper_mark_eV": -8.9}, "Sb 5p": {"electrons_per_atom": 3.7, "centre_eV": -2.55, "lower_mark_eV": -3.4, "upper_mark_eV": -1.4}}, "states_at_the_fermi_level_per_eV_per_atom": 0.62, "mean_states_per_eV_per_atom_in_ranges_from_the_fermi_level": {"−1.5 to 0 eV": 0.51, "−0.3 to 0 eV": 0.6, "0 to 0.3 eV": 0.72, "0 to 1.5 eV": 1.04}, "shares_at_the_fermi_level_percent": {"La 5d": 70, "Ru 4d": 6, "La 4f": 6, "Sb 5p": 4, "Sb 5s": 1, "the rest": 14}, "states_at_the_fermi_level_per_eV_per_atom_of_its_element": {"La 5d": 0.73, "La 4f": 0.059, "Ru 4d": 0.18, "Sb 5s": 0.016, "Sb 5p": 0.12}}, "structure": {"cell": {"a": 8.419, "b": 4.629, "c": 15.37}, "sites": [["La", "4c", 0.0291, 0.25, 0.107], ["La", "4c", 0.1472, 0.25, 0.5063], ["La", "4c", 0.3015, 0.25, 0.7893], ["Ru", "4c", 0.1668, 0.25, 0.9316], ["Sb", "4c", 0.4156, 0.25, 0.1752]], "relaxed_in": "r²SCAN+rVV10", "starting_structure": "a calculated one from the Alexandria database"}, "ground_state": {"method": "r²SCAN+rVV10", "program": "our DFT code", "energy_above_hull_meV_per_atom": 0, "magnetic_order": "none"}, "notes_on_the_results": {"notes": ["Within 1.5 eV of the Fermi level the density of states, per eV and atom and averaged over about 0.1 eV, is highest (1.63) at +1.40 eV. Within 1.5 eV of the Fermi level it is lowest (0.073) at −0.95 eV."]}, "run_times": {"this_property": ["Our DFT code, r²SCAN+rVV10 single point with density of states (20 atoms, 120 k-points, 560-point k-mesh for the density of states): 2.2 min on 16 vCPUs (AMD EPYC)."]}}